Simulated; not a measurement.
{"formula": "PuMgRuRh", "space_group": "F-43m", "property": "orbital make-up of the electronic states", "method": {"name": "r²SCAN, with Löwdin's projections of the states", "program": "our DFT code", "known_error": "In our tests on 61 crystals, our DFT code and VASP agreed within 0.05 eV on a centre and 1 point on a share nine times in ten, but another choice of orbitals often changes a share by 10 to 60% of itself, and typically moves a centre by 0.1 eV, or by 0.3 for an early metal's d and 0.7 for a metal's p."}, "notes": ["Our DFT code projects the states on free atoms' orbitals, made orthogonal by Löwdin's method, and our own script averages over energy, so counts and shares are approximate.", "A shell's centre is the mean energy of the middle 80% of its filled states, over all its element's atoms, and its marks are the means around their 10% and 90% points. Its count includes its share of the bonds, so a formally empty shell has one too.", "Energies are from the Fermi level, and states are counted down to −12 eV, or −17 for Pu 6d. A shell may have gaps between its marks, so its centre is a mean and needn't be a level. Weight in a distant band can pull a mark far out, and the centre too.", "In reality the 5f states of Pu are much changed by spin–orbit coupling and by correlation, which are left out, so their figures are only a rough guide.", "Densities of states are of both spins, and are converged to about 5%, except beside narrow peaks and in dips. Those at the Fermi level are averaged over about 0.1 eV, so beside a steep edge they take in its tail.", "The rest of the states lies in shells that aren't named, such as most elements' outer s, or in no orbital, as between the atoms. Most metals' empty p shells aren't projected on, so their neighbours' counts and shares take in part of that weight.", "The d shell of Pu is wide enough to take in part of the neighbours' states, so its weight in the filled states and at the Fermi level can be too high.", "The remaining notes are on the crystal's structure and ground state.", "A partly filled 5f shell has several states in r²SCAN, and a calculation can end in one that is up to 0.1 eV per atom above the lowest, with another gap and another ranking of the magnetic orders. In our tests, r²SCAN's volumes for metals with moments on plutonium ran from 6% too small to 10% too large.", "The ground state's moments on plutonium are the spins alone, without the orbital moments that spin–orbit coupling brings. The real moments on plutonium, and their order, may be quite different, and in many such metals they vanish.", "DFT can miss strong correlation in the 5f bands of plutonium, so the real states at the Fermi level may be quite different.", "r²SCAN can give a metal moments that are too large, or that the real one lacks, and can choose the wrong order."], "values": {"filled_shells": {"Pu 6d": {"electrons_per_atom": 2.9, "centre_eV": -3.12, "lower_mark_eV": -4.7, "upper_mark_eV": -1.1}, "Pu 5f": {"electrons_per_atom": 5.2, "centre_eV": -1.57, "lower_mark_eV": -2.9, "upper_mark_eV": -0.4}, "Ru 4d": {"electrons_per_atom": 7.5, "centre_eV": -2.17, "lower_mark_eV": -3.9, "upper_mark_eV": -0.8}, "Rh 4d": {"electrons_per_atom": 8.3, "centre_eV": -2.85, "lower_mark_eV": -4.1, "upper_mark_eV": -1.2}}, "states_at_the_fermi_level_per_eV_per_atom": 1.29, "mean_states_per_eV_per_atom_in_ranges_from_the_fermi_level": {"−1.5 to 0 eV": 1.1, "−0.3 to 0 eV": 0.84, "0 to 0.3 eV": 1.27, "0 to 1.5 eV": 0.9}, "shares_at_the_fermi_level_percent": {"Pu 5f": 65, "Ru 4d": 13, "Rh 4d": 9, "Pu 6d": 7, "the rest": 7}, "states_at_the_fermi_level_per_eV_per_atom_of_its_element": {"Pu 6d": 0.35, "Pu 5f": 3.34, "Ru 4d": 0.65, "Rh 4d": 0.44}}, "structure": {"cell": {"a": 6.507}, "sites": [["Pu", "4a", 0, 0, 0], ["Mg", "4b", 0.5, 0.5, 0.5], ["Ru", "4c", 0.25, 0.25, 0.25], ["Rh", "4d", 0.75, 0.75, 0.75]], "relaxed_in": "r²SCAN", "starting_structure": "a calculated one from the Alexandria database"}, "ground_state": {"method": "r²SCAN", "program": "our DFT code", "energy_above_hull_meV_per_atom": 49, "magnetic_order": "ferromagnetic"}, "notes_on_the_results": {"notes": ["Within 1.5 eV of the Fermi level the density of states, per eV and atom and averaged over about 0.1 eV, is highest (2.76) at the lower end of that range. Within 1.5 eV of the Fermi level it is lowest (0.52) at +1.10 eV."]}, "run_times": {"this_property": ["Our DFT code, r²SCAN single point with density of states (4 atoms, 10×10×10 k-mesh, 18×18×18 k-mesh for the density of states, spin-polarised): 94 s on 4 vCPUs (Intel Xeon)."]}}